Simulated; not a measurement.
{"material": "amorphous SiO₂/largely crystalline HfO₂ with an oxide layer of 75% Be and 25% Sc", "family": "dipole layers between amorphous silica and largely crystalline hafnia", "design": {"dopant": "Sc", "codopant": "Be", "share": 75}, "added_cations_1e14_per_cm2": {"Be": 5.44, "Sc": 1.81}, "method": "Learned potentials made this structure. NEP89 quenched the two films, and PET-MAD relaxed them, and then, with every mass set to 25 u, melted the middle of the stack at 5000 K, held it at 3200 K for 4.5 ps, cooled it to 1400 K in 9 ps and then to 100 K, and relaxed it. r²SCAN at 500 eV (PAW, Γ point, dipole correction) then relaxed it for up to 12 steps, towards 0.12 eV/Å. Atoms tagged 0 stayed where the potentials put them, and those tagged 2 moved as one body. The undoped stacks' and crystalline oxides' values were calculated beforehand in the DFT code, with the same PAW files. A threshold shift is the vacuum step of a blank, which is the same stack with a layer of HfO₂, less this stack's.", "check_against_measurements": "This method missed its check: for six elements, differences between mean shifts were 0.32 V off, where 0.25 was allowed and predicting no change gives 0.44. That supports a large change's direction, and not its size. The other quantities are unchecked. No measured shift was compared for Be. Measured with Sc alone, in other stacks: −0.05 V for a whole film of its oxide, with fixed charge taken out (Adachi et al., ECS Transactions 11(4), 157, 2007).", "limits": "There is no silicon channel, gate metal or fixed charge, and the layer was put at the interface by hand. The potentials have no explicit long-range electrostatics. PET-MAD's energies favour large dipoles more than r²SCAN's do, so it probably exaggerates differences between layers. The slab's free faces can set its gap. The melt's height is fixed by an assumed volume for each oxide, which the added thickness mostly repeats.", "note": "This is one small glass. Its step scatters from glass to glass by 0.6 to 1.2 V, depending on the layer, so only the mean of many is a prediction. A state's shares are as the DFT code divides it among the atoms, and another division would give other shares.", "zero_of_the_shifts": "The blank only adds HfO₂ to HfO₂, which should shift nothing, yet its vacuum step lies 0.26 ± 0.05 V from that of the stack with no layer, for an unknown cause. So the zero of these shifts is unsure by about that much, and those from the blank were mostly more negative than the measured ones.", "threshold_shift_of_all_cells_V": {"mean": 0.051, "standard_error": 0.065, "cells": 128, "mean_from_the_stack_with_no_layer": 0.316}, "r2SCAN": {"vacuum_step_hafnia_less_silica_eV": -3.378, "slab_gap_eV": 2.697, "highest_filled_state_shares": {"O": 0.94, "Si": 0.02, "Hf": 0.0, "Be": 0.03, "Sc": 0.0}, "lowest_empty_state_shares": {"O": 0.41, "Si": 0.0, "Hf": 0.59, "Be": 0.0, "Sc": 0.0}, "threshold_shift_V": 1.601, "largest_force_left_eV_per_angstrom": 0.098, "dopants": {"Be": {"effective_coordination_number": 3.19, "oxygen_bond_angstrom": 1.574, "share_of_its_oxygens_on_Si": 0.6, "share_of_its_oxygens_on_Hf": 0.55}, "Sc": {"effective_coordination_number": 4.14, "oxygen_bond_angstrom": 1.997, "share_of_its_oxygens_on_Si": 0.78, "share_of_its_oxygens_on_Hf": 0.33}}, "Si_O_Si_bridges": 37, "oxygens_on_one_Si": 22, "O_O_bonds": 0}, "structure_from_the_learned_potentials": {"cell_angstrom": [10.5, 10.5, 28.0], "elements": "O O Si O Si Si Si O O O O Si O O O O O O O Si O Si O Si O Si Si O O Si O Si O O O O O Si O O Si O Si Si O O Si O O O O Si Si O O O Si O Si O O O O O O O O Si O Si Si O O O O O Hf O O Hf Hf Hf O O Hf O O O O O Hf O O Hf Hf Hf Hf O O O O O Hf O Hf O O O Hf O O O O O O O Hf Hf Hf Hf Hf O Hf Hf O O O O O O Hf O O Hf O O O Hf O O Hf O O O O O O Be Sc Be Be O O O O Sc Be Be O O Be", "tags": "10101110010010010110101010010010010000111011101000000100111001110110001011212111111121122221121212111121122121122222111111212111111121111221111111111111111111111", "positions_angstrom": [[3.769, 1.067, 9.748], [4.858, 1.587, 7.489], [4.844, 6.715, 9.42], [4.294, 5.002, 6.567], [6.077, 0.381, 14.914], [4.721, 0.502, 10.942], [9.809, 6.536, 15.312], [9.667, 4.363, 5.972], [8.791, 8.791, 8.115], [2.906, 3.494, 11.394], [9.619, 6.216, 7.635], [8.195, 3.984, 6.593], [0.47, 2.554, 14.502], [8.882, 0.385, 5.02], [7.023, 5.058, 6.236], [9.158, 4.961, 10.294], [2.601, 3.229, 5.756], [3.195, 2.41, 13.863], [6.552, 4.309, 10.36], [2.325, 1.642, 5.857], [9.392, 6.354, 16.915], [7.65, 1.052, 5.866], [6.229, 10.45, 10.62], [9.894, 7.629, 8.372], [4.852, 10.078, 14.262], [5.708, 5.776, 6.824], [1.197, 8.036, 6.096], [8.315, 6.662, 14.651], [0.794, 8.129, 7.693], [0.125, 5.529, 6.541], [5.64, 7.814, 10.241], [8.999, 10.402, 8.121], [2.305, 1.253, 7.46], [4.883, 1.736, 11.989], [0.942, 1.291, 5.114], [7.701, 0.554, 7.418], [5.988, 5.991, 8.412], [3.509, 1.893, 8.366], [7.266, 3.734, 12.879], [8.63, 3.226, 14.872], [3.882, 2.948, 12.482], [0.524, 9.231, 5.243], [6.293, 4.688, 11.915], [3.74, 9.436, 13.286], [0.542, 4.863, 18.536], [8.339, 3.732, 8.189], [10.018, 3.807, 14.203], [3.242, 3.494, 8.376], [4.696, 9.592, 6.932], [5.389, 7.23, 6.163], [7.774, 2.646, 5.814], [4.857, 0.524, 6.231], [4.173, 8.086, 6.84], [9.655, 6.656, 12.233], [3.883, 7.493, 8.334], [3.593, 0.827, 5.248], [8.053, 3.894, 9.777], [0.034, 5.156, 14.881], [9.474, 8.063, 11.389], [1.544, 5.079, 7.201], [6.196, 0.616, 5.333], [5.917, 1.986, 14.988], [3.945, 5.739, 10.32], [10.078, 7.598, 9.962], [0.556, 6.672, 5.475], [9.293, 0.325, 9.616], [1.235, 5.394, 11.07], [10.387, 0.167, 5.6], [2.803, 8.039, 5.98], [2.924, 4.26, 6.971], [10.226, 5.308, 11.461], [10.269, 0.291, 7.211], [2.49, 10.014, 16.503], [7.732, 2.794, 18.624], [6.146, 4.519, 21.156], [8.266, 0.806, 16.562], [1.872, 6.265, 22.133], [5.08, 6.253, 19.71], [10.033, 2.889, 17.497], [1.938, 6.319, 18.246], [6.997, 6.727, 16.43], [9.036, 1.145, 14.702], [9.846, 4.051, 12.585], [8.548, 1.022, 20.223], [9.557, 1.017, 21.91], [3.452, 0.664, 18.393], [0.781, 1.175, 18.87], [6.145, 1.018, 21.163], [8.343, 2.766, 22.257], [3.201, 8.017, 22.094], [7.034, 6.271, 20.538], [4.015, 9.739, 11.733], [0.651, 7.839, 18.592], [1.872, 9.762, 22.136], [4.144, 7.97, 20.309], [7.035, 2.768, 20.538], [1.48, 3.025, 18.385], [8.341, 6.261, 22.253], [7.503, 6.456, 18.486], [8.568, 8.033, 20.171], [3.221, 8.171, 18.4], [3.2, 4.454, 18.264], [9.559, 4.517, 21.898], [10.095, 9.86, 17.78], [2.006, 1.37, 15.016], [3.197, 1.015, 22.084], [0.12, 2.759, 21.194], [6.035, 6.068, 14.646], [7.035, 9.769, 20.541], [8.57, 4.65, 20.103], [2.656, 6.269, 20.234], [8.34, 9.763, 22.263], [0.119, 6.264, 21.197], [0.119, 9.763, 21.206], [6.144, 8.019, 21.164], [0.832, 4.512, 22.97], [4.15, 4.491, 20.243], [4.146, 1.023, 20.249], [4.28, 9.6, 17.372], [8.814, 4.46, 18.036], [6.394, 3.867, 14.848], [6.752, 6.184, 12.22], [9.557, 8.017, 21.906], [9.121, 8.14, 18.207], [3.199, 4.519, 22.082], [3.48, 7.894, 13.772], [2.477, 6.298, 16.35], [2.576, 9.735, 20.29], [2.4, 10.27, 13.686], [5.088, 2.754, 19.707], [4.029, 6.515, 15.195], [5.121, 9.683, 19.526], [0.832, 1.017, 22.98], [9.191, 1.176, 18.282], [5.094, 7.629, 16.486], [4.485, 4.477, 15.733], [8.937, 1.516, 12.751], [1.871, 2.764, 22.131], [0.83, 8.011, 22.978], [7.661, 9.855, 18.607], [1.534, 9.819, 18.399], [10.314, 9.188, 12.184], [7.885, 8.506, 16.594], [2.597, 2.789, 20.214], [5.932, 10.361, 16.495], [8.011, 8.773, 11.26], [2.436, 2.69, 16.616], [8.538, 2.927, 12.189], [8.243, 0.47, 11.166], [6.571, 8.837, 10.64], [3.504, 3.891, 16.759], [0.223, 0.144, 14.961], [8.29, 2.562, 10.664], [7.295, 4.656, 16.555], [7.45, 10.441, 14.239], [0.769, 9.091, 13.854], [2.709, 4.925, 10.807], [7.164, 6.493, 13.603], [0.266, 7.76, 15.148], [4.944, 4.224, 12.846], [7.415, 9.997, 17.018]]}, "structure_after_r2SCAN": {"cell_angstrom": [10.5, 10.5, 28.0], "elements": "O O Si O Si Si Si O O O O Si O O O O O O O Si O Si O Si O Si Si O O Si O Si O O O O O Si O O Si O Si Si O O Si O O O O Si Si O O O Si O Si O O O O O O O O Si O Si Si O O O O O Hf O O Hf Hf Hf O O Hf O O O O O Hf O O Hf Hf Hf Hf O O O O O Hf O Hf O O O Hf O O O O O O O Hf Hf Hf Hf Hf O Hf Hf O O O O O O Hf O O Hf O O O Hf O O Hf O O O O O O Be Sc Be Be O O O O Sc Be Be O O Be", "tags": "10101110010010010110101010010010010000111011101000000100111001110110001011212111111121122221121212111121122121122222111111212111111121111221111111111111111111111", "positions_angstrom": [[3.818, 1.142, 9.79], [4.858, 1.587, 7.489], [4.92, 6.806, 9.413], [4.294, 5.002, 6.567], [6.384, 0.565, 14.981], [4.88, 0.67, 10.929], [10.152, 6.734, 15.28], [9.667, 4.363, 5.972], [8.791, 8.791, 8.115], [3.027, 3.702, 11.575], [9.619, 6.216, 7.635], [8.195, 3.984, 6.593], [0.776, 2.735, 14.494], [8.882, 0.385, 5.02], [7.023, 5.058, 6.236], [9.344, 5.019, 10.254], [2.601, 3.229, 5.756], [3.526, 2.519, 13.938], [6.733, 4.471, 10.418], [2.325, 1.642, 5.857], [9.779, 6.598, 16.901], [7.65, 1.052, 5.866], [6.372, 10.61, 10.566], [9.894, 7.629, 8.372], [5.07, 10.327, 14.414], [5.708, 5.776, 6.824], [1.197, 8.036, 6.096], [8.638, 6.896, 14.666], [0.794, 8.129, 7.693], [0.125, 5.529, 6.541], [5.75, 7.959, 10.127], [8.999, 10.402, 8.121], [2.305, 1.253, 7.46], [5.082, 1.946, 11.925], [0.942, 1.291, 5.114], [7.701, 0.554, 7.418], [5.988, 5.991, 8.412], [3.509, 1.893, 8.366], [7.537, 3.973, 12.917], [8.934, 3.417, 14.888], [4.115, 3.127, 12.534], [0.524, 9.231, 5.243], [6.505, 4.89, 11.958], [4.03, 9.617, 13.378], [0.904, 5.11, 18.587], [8.339, 3.732, 8.189], [10.313, 3.976, 14.175], [3.242, 3.494, 8.376], [4.696, 9.592, 6.932], [5.389, 7.23, 6.163], [7.774, 2.646, 5.814], [4.857, 0.524, 6.231], [4.173, 8.086, 6.84], [9.748, 6.768, 12.222], [3.883, 7.493, 8.334], [3.593, 0.827, 5.248], [8.183, 3.983, 9.778], [0.326, 5.33, 14.851], [9.532, 8.175, 11.373], [1.544, 5.079, 7.201], [6.196, 0.616, 5.333], [6.299, 2.172, 15.023], [4.105, 5.865, 10.425], [10.106, 7.648, 9.961], [0.556, 6.672, 5.475], [9.316, 0.359, 9.606], [1.394, 5.609, 11.073], [10.387, 0.167, 5.6], [2.803, 8.039, 5.98], [2.924, 4.26, 6.971], [10.38, 5.454, 11.423], [10.269, 0.291, 7.211], [2.809, 10.258, 16.549], [8.111, 3.042, 18.67], [6.543, 4.764, 21.193], [8.617, 1.03, 16.604], [2.268, 6.51, 22.17], [5.477, 6.497, 19.744], [10.402, 3.126, 17.536], [2.309, 6.552, 18.292], [7.365, 6.952, 16.452], [9.297, 1.332, 14.703], [10.09, 4.187, 12.564], [8.945, 1.268, 20.262], [9.953, 1.262, 21.948], [3.83, 0.875, 18.43], [1.145, 1.415, 18.93], [6.541, 1.264, 21.2], [8.739, 3.012, 22.294], [3.597, 8.262, 22.131], [7.431, 6.516, 20.575], [4.292, 9.92, 11.832], [1.028, 8.075, 18.636], [2.268, 10.008, 22.173], [4.543, 8.22, 20.346], [7.431, 3.013, 20.575], [1.838, 3.26, 18.427], [8.737, 6.506, 22.29], [7.922, 6.684, 18.529], [8.97, 8.277, 20.21], [3.6, 8.404, 18.444], [3.563, 4.675, 18.309], [9.955, 4.762, 21.935], [10.483, 10.101, 17.816], [2.285, 1.528, 15.051], [3.593, 1.26, 22.121], [0.516, 3.004, 21.231], [6.384, 6.245, 14.703], [7.431, 10.014, 20.578], [8.964, 4.885, 20.149], [3.053, 6.508, 20.279], [8.736, 10.008, 22.3], [0.515, 6.509, 21.234], [0.515, 10.008, 21.243], [6.54, 8.264, 21.202], [1.228, 4.757, 23.007], [4.54, 4.733, 20.276], [4.537, 1.262, 20.275], [4.612, 9.802, 17.357], [9.192, 4.707, 18.067], [6.741, 4.066, 14.897], [6.926, 6.396, 12.259], [9.953, 8.262, 21.943], [9.506, 8.377, 18.229], [3.595, 4.764, 22.119], [3.893, 8.064, 13.84], [2.836, 6.5, 16.405], [2.975, 9.974, 20.338], [2.644, 10.396, 13.732], [5.48, 2.999, 19.75], [4.389, 6.678, 15.233], [5.52, 9.923, 19.567], [1.228, 1.262, 23.017], [9.559, 1.411, 18.305], [5.447, 7.827, 16.523], [4.835, 4.648, 15.798], [9.126, 1.674, 12.775], [2.267, 3.009, 22.168], [1.227, 8.256, 23.015], [8.06, 10.094, 18.651], [1.909, 10.064, 18.458], [10.393, 9.322, 12.129], [8.254, 8.735, 16.639], [2.985, 3.024, 20.258], [6.301, 10.571, 16.575], [8.071, 8.882, 11.29], [2.745, 2.906, 16.654], [8.75, 3.081, 12.197], [8.364, 0.598, 11.191], [6.67, 8.978, 10.577], [3.825, 4.091, 16.795], [0.474, 0.324, 14.934], [8.426, 2.673, 10.7], [7.67, 4.889, 16.603], [7.726, 10.558, 14.296], [0.945, 9.307, 13.74], [2.856, 5.094, 10.898], [7.47, 6.681, 13.609], [0.64, 7.926, 15.04], [5.188, 4.383, 12.908], [7.788, 10.22, 17.063]]}, "run_times": ["melt and quench of 2 cells with the learned potential PET-MAD, 64 runs (161 atoms): 1,920 to 4,810 s each on 4 vCPUs (AMD EPYC, Intel Xeon).", "r²SCAN relaxation, 128 runs (161 atoms): 111 to 1,269 s each on 16 vCPUs (AMD EPYC, Intel Xeon).", "HSE06 single point, 4 runs (161 atoms): 605 to 812 s each on 16 vCPUs (AMD EPYC, Intel Xeon)."]}